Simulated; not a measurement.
{"formula": "Ba2PtSn6", "space_group": "P-3m1", "property": "orbital make-up of the electronic states", "method": {"name": "r²SCAN, with Löwdin's projections of the states", "program": "our DFT code", "known_error": "In our tests on 61 crystals, our DFT code and VASP agreed within 0.05 eV on a centre and 1 point on a share nine times in ten, but another choice of orbitals often changes a share by 10 to 60% of itself, and typically moves a centre by 0.1 eV, or by 0.3 for an early metal's d and 0.7 for a metal's p."}, "notes": ["Our DFT code projects the states on free atoms' orbitals, made orthogonal by Löwdin's method, and our own script averages over energy, so counts and shares are approximate.", "A shell's centre is the mean energy of the middle 80% of its filled states, over all its element's atoms, and its marks are the means around their 10% and 90% points. Its count includes its share of the bonds, so a formally empty shell has one too.", "Energies are from the Fermi level, and states are counted down to −12 eV, or −17 for Ba 5p, Sn 5s and Sn 5p. A shell may have gaps between its marks, so its centre is a mean and needn't be a level. Weight in a distant band can pull a mark far out, and the centre too.", "Densities of states are of both spins, and are converged to about 5%, except beside narrow peaks and in dips. Those at the Fermi level are averaged over about 0.1 eV, so beside a steep edge they take in its tail.", "The rest of the states lies in shells that aren't named, such as most elements' outer s, or in no orbital, as between the atoms. Most metals' empty p shells aren't projected on, so their neighbours' counts and shares take in part of that weight.", "The empty d shell of Ba is projected on for the shares, and not for the counts.", "The d shell of Ba is wide enough to take in part of the neighbours' states, so its weight at the Fermi level can be too high.", "These states are calculated without spin–orbit coupling, which would split Ba 5p, Pt 5d and Sn 5p.", "The remaining notes are on the crystal's structure and ground state.", "r²SCAN puts grey tin, the reference for Sn, about 0.1 eV per atom too far below white tin, the metal (against the real difference in Mehl et al., arXiv:2010.07168). So a metal's formation energy can be about 0.1 eV too high for each Sn atom, as our fit to measured intermetallics also finds, with a wide scatter. That changes its energy above the hull only where elemental Sn is a competing phase."], "structure": {"cell": {"a": 7.091, "c": 6.046}, "sites": [["Ba", "2d", "1/3", "2/3", 0.1734], ["Pt", "1a", 0, 0, 0], ["Sn", "6i", 0.162, 0.838, 0.6879]], "relaxed_in": "r²SCAN", "starting_structure": "a calculated one from the Alexandria database"}, "values": {"filled_shells": {"Ba 5p": {"electrons_per_atom": 6.0, "centre_eV": -14.15, "lower_mark_eV": -14.3, "upper_mark_eV": -13.7}, "Pt 5d": {"electrons_per_atom": 9.1, "centre_eV": -3.57, "lower_mark_eV": -5.1, "upper_mark_eV": -1.8}, "Sn 5s": {"electrons_per_atom": 1.6, "centre_eV": -7.05, "lower_mark_eV": -9.7, "upper_mark_eV": -2.5}, "Sn 5p": {"electrons_per_atom": 2.8, "centre_eV": -2.76, "lower_mark_eV": -7.4, "upper_mark_eV": -0.6}}, "states_at_the_fermi_level_per_eV_per_atom": 0.38, "mean_states_per_eV_per_atom_in_ranges_from_the_fermi_level": {"−1.5 to 0 eV": 0.49, "−0.3 to 0 eV": 0.42, "0 to 0.3 eV": 0.35, "0 to 1.5 eV": 0.43}, "shares_at_the_fermi_level_percent": {"Sn 5p": 64, "Ba 5d": 14, "Sn 5s": 11, "Pt 5d": 6, "the rest": 5}, "states_at_the_fermi_level_per_eV_per_atom_of_its_element": {"Ba 5d": 0.24, "Pt 5d": 0.21, "Sn 5s": 0.066, "Sn 5p": 0.37}}, "ground_state": {"method": "r²SCAN", "program": "our DFT code", "energy_above_hull_meV_per_atom": 62, "magnetic_order": "none"}, "notes_on_the_results": {"notes": ["Within 1.5 eV of the Fermi level the density of states, per eV and atom and averaged over about 0.1 eV, is highest (0.72) at the lower end of that range. Within 1.5 eV of the Fermi level it is lowest (0.26) at −0.40 eV."]}, "run_times": {"this_property": ["Our DFT code, r²SCAN single point with density of states, 2 runs (9 atoms, 6×6×6 k-mesh, 11×11×11 k-mesh for the density of states): 21 to 29 s each on 16 vCPUs.", "Of these, the runs added for the analysis of the shells (methods run: r²SCAN) used 5.6 vCPU-minutes.", "Of these, the runs added for the analysis of the Fermi level (methods run: r²SCAN) used 7.7 vCPU-minutes.", "A calculation may also rest on runs that weren't added for it."]}}